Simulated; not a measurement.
{"formula": "CsAgNiCl6", "space_group": "P312", "property": "relaxed structure and formation energy", "method": {"name": "r²SCAN+U+rVV10 (U = 2.4 eV on Ni)", "program": "dft", "known_error": "On oxides and halides with a U in our tests, it missed measured formation enthalpies by 0.03 eV per atom and volumes by 2% on average. Its competing phases and elements may have used any of our builds. Put on one zero, their energies agreed within 0.13 meV per atom in nine of ten, but about one magnetic run in fifty ended in another state."}, "notes": ["A learned potential took the relaxation's first steps, and DFT finished it. No distortion of lower symmetry was looked for, except any that an order of spins or orbitals brings, so the crystal may be unstable against one.", "The hull is built from a list of measured and predicted phases of these elements, in the same method. Most of those were relaxed by a learned potential and then loosely by DFT, which in a few left the potential's cell as it was.", "The energies of the metals with a U, and of O₂, F₂ and Cl₂, each have a shift that is fitted to measured formation enthalpies.", "The formation energy is relative to bcc Cs, fcc Ag, Ni's fitted energy and Cl₂'s fitted energy.", "Our list of phases has no other structure of this formula, so none was compared.", "Its gap is called direct or indirect in the zone of the magnetic cell, which is twice as large as the crystal's primitive cell and folds its bands.", "r²SCAN+U+rVV10 can choose the wrong magnetic order, or give one to a crystal that really has none."], "caution": "Some of these results are doubtful; see the notes after them.", "structure": {"cell": {"a": 6.307, "c": 7.833}, "sites": [["Cs", "1a", 0, 0, 0], ["Ag", "1d", "1/3", "2/3", 0.5], ["Ni", "1f", "2/3", "1/3", 0.5], ["Cl", "6l", 0.3711, 0.012, 0.6781]], "relaxed_in": "r²SCAN+U+rVV10 (U = 2.4 eV on Ni)", "before_relaxation": {"source": "a calculated one from the Alexandria database", "space_group": "P312", "cell": {"a": 6.693, "c": 7.467}, "sites": [["Cs", "1a", 0, 0, 0], ["Ag", "1d", "1/3", "2/3", 0.5], ["Ni", "1f", "2/3", "1/3", 0.5], ["Cl", "6l", 0.4022, 0.0503, 0.6766]]}}, "values": {"formation_energy_eV_per_atom": -0.981, "energy_above_hull_meV_per_atom": 113, "band_gap_eV": 0.61, "gap_is_direct": true, "least_direct_gap_eV": 0.61, "density_g_per_cm3": 3.15, "volume_Å3_per_atom": 29.98, "magnetic_order": "antiferromagnetic", "kind_of_order_is_decided_in_this_method": true, "net_moment_μB_per_formula_unit": 0.0, "dimensions_of_bonding": 3, "is_polar": false, "nearest_neighbours_Å": {"Ni–Cl": 2.4, "Ag–Cl": 2.5, "Cs–Cl": 3.41}, "neighbours": {"Cs": "6 Cl at 3.41 Å", "Ag": "6 Cl at 2.50 Å [AgCl₆ octahedron, angles 82 to 95°]", "Ni": "6 Cl at 2.40 Å [NiCl₆ octahedron, angles 86 to 95°]", "Cl": "1 Ni at 2.40 Å, 1 Ag at 2.50 Å (Ni–Cl–Ag 96°) and 1 Cs at 3.41 Å"}, "shortest_distances_of_other_pairs_Å": {"Ag–Ni": 3.64}, "lowest_mixture_of_other_formulas": [{"formula": "CsAgCl3", "space_group": "I4/mmm", "share_of_atoms": 0.556, "formation_energy_eV_per_atom": -1.346, "structure_is_from": "the Materials Project"}, {"formula": "NiCl2", "space_group": "R-3m", "share_of_atoms": 0.333, "formation_energy_eV_per_atom": -1.039, "structure_is_from": "the Materials Project"}, {"formula": "Cl2", "share_of_atoms": 0.111}], "energy_above_that_mixture_meV_per_atom": 113}, "notes_on_the_results": {"notes": ["Through its 6 Cl, Ag shares edges with 3 Ni. Through its 6 Cl, Ni shares edges with 3 Ag. That count leaves out Cs.", "Occupations of the d shells' natural orbitals, out of 1 for each spin, with U = 2.4 eV on Ni: Ni, majority 1.00 × 5 and minority 0.99 × 3, 0.17 × 2.", "The crystal has moments on Ag, which has no U, and in our tests on such compounds the gap in r²SCAN+U+rVV10 was typically a third of HSE06's."]}, "run_times": {"relaxation_and_ground_state": ["The learned potential PET-OMat, first guess at the structure, which DFT may not use (9 atoms): 10 s on 4 vCPUs (AMD EPYC).", "r²SCAN+U+rVV10 single point (9 atoms, 48 k-points, spin-polarised): 98 s on 4 vCPUs (Intel Xeon).", "r²SCAN+U+rVV10 search for the lowest filling of the orbitals (9 atoms, 12 k-points, spin-polarised, light settings): 44 s on 4 vCPUs (Intel Xeon).", "r²SCAN+U+rVV10 single point, 10 runs (9 atoms): from 20 s to 62 s (both of those: 48 k-points, spin-polarised) on 4 vCPUs (Intel Xeon), summing to 6.0 min.", "r²SCAN+U+rVV10 single point, 9 runs (spin-polarised): from 15 s (18 atoms, 50 k-points, light settings) to 40 s (18 atoms, 48 k-points, light settings) on 16 vCPUs (Intel Xeon), summing to 3.6 min.", "r²SCAN+U+rVV10 relaxation, 2 runs (9 atoms, spin-polarised): 15 s (81 k-points, 2 steps) and 37 s (150 k-points, 7 steps) on 16 vCPUs (Intel Xeon).", "r²SCAN+U+rVV10 single point with band energies, 2 runs (18 atoms, 96 k-points, spin-polarised): 49 s (bands at 47 k-points) and 59 s (bands at 17 k-points) on 16 vCPUs (Intel Xeon).", "Together these used 2.2 vCPU-hours."]}}